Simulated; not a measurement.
{"formula": "Ba2CaB2S6", "space_group": "C2/m", "property": "large polarons", "method": {"name": "r²SCAN, by Fröhlich's model and Feynman's solution of it, from the band masses, the Born charges and the vibrations at Γ", "program": "dft", "known_error": "In our tests on six simple semiconductors and halides, the electrons' coupling lay within 20% of the value that follows from measurements in five (listed by Devreese, arXiv:cond-mat/0004497) and was half of it in CuCl (whose measured phonon we took from memory), and holes, edges of d or f bands and compounds of Pb, Bi or Po weren't tested."}, "notes": ["Masses are in electron masses, at the polar phonons' energy from each band edge, and α is the Fröhlich coupling. The model leaves out short-range forces, which can trap a carrier whatever its α.", "Here k is in the reciprocal vectors of the cell that is given.", "The remaining notes are on the crystal's structure and ground state.", "The gap in r²SCAN is typically 20 to 30% too narrow, by our tests."], "values": {"electron_frohlich_coupling": 2.97, "electron_polaron_binding_meV": 87, "electron_polaron_mass_m_e": 1.8, "hole_frohlich_coupling": null, "hole_polaron_binding_meV": null, "hole_polaron_mass_m_e": null, "mean_longitudinal_polar_phonon_meV": 28}, "structure": {"cell": {"a": 11.569, "b": 6.582, "c": 8.014, "beta": 119.38}, "sites": [["Ba", "4i", 0.2086, 0, 0.7064], ["Ca", "2a", 0, 0, 0], ["B", "4i", 0.4525, 0, 0.2498], ["S", "4i", 0.2747, 0, 0.1555], ["S", "8j", 0.0442, 0.2624, 0.2982]], "relaxed_in": "r²SCAN", "starting_structure": "a calculated one from the Open Quantum Materials Database"}, "ground_state": {"method": "r²SCAN", "program": "dft", "energy_above_hull_meV_per_atom": 31, "magnetic_order": "none"}, "notes_on_the_results": {"notes": ["ε∞ is 4.52 and ε₀ is 11.7, and 1/ε∞ − 1/ε₀, as a mean over directions, is 0.136. The longitudinal polar modes that screen most lie between 14 and 107 meV. One mean stands for them only roughly.", "Electrons, at Γ: the conductivity mass is 0.88, and α uses ⟨√m⟩² = 0.92. Summed over the polar modes, α is 2.97, and with a mean phonon of 28 meV the length √(ħ/2mω) is 12.1 Å. The polaron is bound by 87.4 meV, and its mass is 1.8. With the band's anisotropy, the coupling adds to the polaron's mass, to first order, as α = 3.29 would in a round band. By direction and band, the masses run from about 0.64 to 2.3 or more, so one mass stands for them only roughly.", "Holes, at a point near k = (0.1, 0, −0.3): the conductivity mass is 0.79, and α uses ⟨√m⟩² = 1.1. Summed over the polar modes, α is 3.30, and with a mean phonon of 28 meV the length √(ħ/2mω) is 11.3 Å. The polaron is bound by 95.4 meV, and its mass is 2.4. With the band's anisotropy, the coupling adds to the polaron's mass, to first order, as α = 4.66 would in a round band. By direction and band, the masses run from about 0.45 to 37 or more, so one mass stands for them only roughly. The conductivity mass and the polaron's mass are unsure, since they depend on how the band is interpolated and averaged between the calculated directions. The band is no ellipsoid, and by a rough estimate its warping could change the polaron's mass by over a fifth. None of these numbers for the holes counts as a value, since in some directions their band turns back short of the energy at which its mass is fitted, so that the fitted masses jump from one direction to the next.", "Each band within 0.12 eV of an edge is calculated out to 0.4 Å⁻¹ from it, and interpolated smoothly between the calculated directions. The conductivity mass is from the carriers' mean squared speed in those bands, by Boltzmann's weights. Their kT is set to two fifths of the phonons' energy, so that a parabolic band's current would be carried at that energy.", "For the coupling and the range of masses, a band is taken as a parabola in each direction, which understates α and the polaron's mass where it flattens further out. Where it doesn't reach the phonons' energy, the parabola is fitted where it comes nearest to that, and is rough. In the coupling, a split-off band counts by its Boltzmann factor at 300 K, or is left out if it's over 0.04 eV away and flat in some direction. A polaron's mass is the conductivity mass times the factor that Feynman's whole solution gives for the ellipsoid that best fits its band."]}, "run_times": {"this_property": ["r²SCAN DFPT Γ-point phonons, permittivity and Born charges with their ground state (11 atoms, 60 k-points, further k-points of its own for the field's response): 17 s on 16 vCPUs (AMD EPYC).", "r²SCAN single point with band energies, 2 runs (11 atoms, 36 k-points): 6 s (bands at 196 k-points) and 12 s (bands at 105 k-points) on 16 vCPUs (AMD EPYC).", "Together these used 9.3 vCPU-minutes."]}}